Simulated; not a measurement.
{"formula": "Cs3AcV2S8", "space_group": "P-3m1", "property": "electric field gradients and quadrupole couplings", "method": {"name": "r²SCAN+rVV10", "program": "dft", "known_error": "In our tests on 74 crystals, 83 quadrupole couplings of various elements lay typically 10% from the measured ones, and within 25% four times in five, though small ones can be far off."}, "notes": ["The gradients are for atoms at rest. Vzz is the tensor's principal value of largest size. A coupling is the size of eQVzz/h, for the isotope's tabulated quadrupole moment Q (Stone, IAEA, INDC(NDS)-0833, 2021). A site's number counts its element's sites in the structure's order.", "We haven't compared a gradient at Ac with measurement, so the known error doesn't cover it.", "The values leave out spin–orbit coupling.", "The remaining notes are on the crystal's structure and ground state.", "The gap in r²SCAN+rVV10 is typically 20 to 30% too narrow, by our tests."], "values": {"sites": {"Cs1": {"Vzz_1e21_V_per_m2": -5.16, "asymmetry": 0.0, "isotope": "133Cs", "quadrupole_coupling_size_MHz": 0.428, "highest_NQR_line_MHz": 0.092}, "Cs2": {"Vzz_1e21_V_per_m2": -0.76, "asymmetry": 0.0, "isotope": "133Cs", "quadrupole_coupling_size_MHz": 0.063, "highest_NQR_line_MHz": 0.013}, "Ac": {"Vzz_1e21_V_per_m2": -10.9, "asymmetry": 0.0}, "V": {"Vzz_1e21_V_per_m2": -2.69, "asymmetry": 0.0, "Vzz_axis": "along c (towards a neighbouring S)", "isotope": "51V", "quadrupole_coupling_size_MHz": 3.38, "highest_NQR_line_MHz": 0.725}, "S1": {"Vzz_1e21_V_per_m2": -2.0, "asymmetry": 0.0, "isotope": "33S", "quadrupole_coupling_size_MHz": 3.36, "highest_NQR_line_MHz": 1.68}, "S2": {"Vzz_1e21_V_per_m2": -2.43, "asymmetry": 0.36, "isotope": "33S", "quadrupole_coupling_size_MHz": 4.07, "highest_NQR_line_MHz": 2.08}}}, "structure": {"cell": {"a": 7.42, "c": 9.569}, "sites": [["Cs", "1a", 0, 0, 0], ["Cs", "2d", "1/3", "2/3", 0.3451], ["Ac", "1b", 0, 0, 0.5], ["V", "2d", "1/3", "2/3", 0.77], ["S", "2d", "1/3", "2/3", 0.9856], ["S", "6i", 0.1751, 0.8249, 0.6923]], "relaxed_in": "r²SCAN+rVV10", "starting_structure": "a calculated one from the Alexandria database"}, "ground_state": {"method": "r²SCAN+rVV10", "program": "dft", "energy_above_hull_meV_per_atom": 74, "magnetic_order": "none"}, "notes_on_the_results": {"notes": ["By Löwdin's projections, V's d orbitals hold 3.70 electrons, and dxy + dx²−y² − (dxz + dyz)/2 − dz² is −0.20, with z along the axis of Vzz. These counts move charge from anions to cations, so they compare only between sites with like neighbours, and to about 0.03 electron. A positive imbalance makes Vzz more positive, but uneven p orbitals, which aren't counted, often outweigh it."]}, "run_times": {"this_property": ["r²SCAN+rVV10 single point with electric field gradients (14 atoms, 100 k-points): 52 s on 4 vCPUs (Intel Xeon).", "r²SCAN+rVV10 single point (14 atoms, 100 k-points): 68 s on 4 vCPUs (Intel Xeon).", "Together these used 8.0 vCPU-minutes."]}}